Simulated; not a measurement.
{"formula": "InNbO4", "space_group": "P2/c", "property": "a calculation that gave no result", "of": {"calculation": "a search for hops in a learned potential", "settings": {"ion": "O", "by": "interstitial"}}, "method": {"name": "a search for hops in a learned potential, for the crystal as relaxed in r²SCAN", "program": "UPET 0.3.1, and the DFT code"}, "notes": ["The remaining notes are on the crystal's structure and ground state.", "In a wide-gap oxide of Ti, V, Nb, Ta, Mo or W, the gap in r²SCAN is typically 0 to 15% below the measured edge of absorption, by our tests."], "caution": "Some of these results are doubtful; see the notes after them.", "structure": {"cell": {"a": 4.859, "b": 5.797, "c": 5.153, "beta": 91.02}, "sites": [["In", "2e", 0, 0.1812, 0.25], ["Nb", "2f", 0.5, 0.6783, 0.25], ["O", "4g", 0.2404, 0.1188, 0.5985], ["O", "4g", 0.2851, 0.3974, 0.0615]], "relaxed_in": "r²SCAN", "starting_structure": "a measured one from the Crystallography Open Database"}, "ground_state": {"method": "r²SCAN", "program": "dft", "energy_above_hull_meV_per_atom": 0, "magnetic_order": "none"}, "notes_on_the_results": {"notes": ["No barrier is given for interstitial O, since the search in the learned potential failed to reach the saddle of a hop that may decide the barrier, and a second search, in PET-OMat, gave no sound path either. So DFT had no sound path to calculate. The search ran in the learned potential PET-MAD, in a supercell of 48 atoms that repeats every 9.1 Å, with the crystal's lattice held. The interstitial and its saddles were then relaxed again in a cell of 288 atoms (15.5 Å), whose energies are given. The potential has no notion of charge. The interstitial can rest in several forms. Form A is at (0.44, 0.05, 0.52), with 1 Nb at 2.02 Å and 1 O at 1.48 Å. Form B, which is 0.07 eV higher, is at (0.17, 0.23, 0.58), with 1 Nb at 1.99 Å, 1 In at 2.11 Å and 1 O at 1.45 Å. Form C, which is 0.07 eV higher, is at (0.33, 0.03, 0.64), with 1 Nb at 2.09 Å, 1 In at 2.20 Å and 1 O at 1.45 Å. Form D, which is 0.14 eV higher, is at (0.17, 0.55, 0.41), with 1 Nb at 1.99 Å and 1 O at 1.46 Å. Energies are counted from the interstitial's lowest form. The interstitial's lowest hops are one from form A to form B, of 1.12 Å, with its saddle at 0.17 eV; one from form A to form D, in which 2 atoms move together, by 2.47 and 0.98 Å, at 1.04 eV; one from form D to form D, in which 2 atoms move together, by 2.09 and 0.98 Å, at 1.23 eV in the smaller cell; one from form B to form C, of 2.51 Å, at 1.28 eV in the smaller cell; one from form A to form B, of 2.53 Å, at 1.28 eV in the smaller cell. A saddle that is given only for the smaller cell couldn't be followed into the larger. Of 40 candidate hops, 6 were followed to a saddle. As the potential relaxes them, without DFT, the hops that it followed to a saddle cross the crystal along c at 1.23 eV, which is at best an upper limit. That figure doesn't count as a value. Halfway along, and roughly relaxed by the potential in the smaller cell, 4 hops whose saddles weren't reached lie at 0.10 eV, 0.23 eV, 0.24 eV and 0.31 eV. The search broke down there, so that is no result. 3 of their bands had their highest images at 25.68 eV, 30.79 eV and 12.41 eV when given up, which is no result either. The search was then repeated with PET-OMat as the potential. As the potential relaxes them, without DFT, the hops that it followed to a saddle cross the crystal along b at 0.88 eV, which fails a check and may be far off. That figure doesn't count as a value. As the potential relaxes it, a form of the interstitial has equivalent places 0.6 Å apart, which the search counts as one. No saddle was sought for the step between them, so if the path needs that step, the barrier may be higher. Halfway along, and roughly relaxed by the potential in the smaller cell, 2 hops whose saddles weren't reached lie at 0.32 eV and 0.33 eV. The search broke down there, so that is no result. Their bands had their highest images at 1.37 eV and 1.71 eV when given up, which is no result either. Every barrier, place, length and energy here, but the perfect crystal's, comes from structures that the learned potential relaxed and DFT didn't. Fixed settings of the search for hops, unless a run says otherwise: BFGS relaxes the defect's forms to 0.015 eV/Å or for 150 steps, whichever comes first. A band starts with 5 to 9 images between its ends, and has springs of 1 eV/Å² and the improved tangent. FIRE moves it to 0.3 eV/Å or for 25 steps, and then, with its top image climbing and looser limits for the others, to 0.04 eV/Å or for 80 steps. A band that passes a resting place is split there. A top image that hasn't settled is then moved on its own, by BFGS. A hop is given up if its ends relax to other places, if over 0.12 eV/Å is left on its top image, or if an atom jumps over 2.2 Å between images. In a larger cell BFGS relaxes each form and saddle to 0.01 eV/Å or for 110 steps, with a saddle kept from moving along its band. Any band still running 120 minutes into the search is stopped, and so is any relaxation at 180 minutes. Within one search, any second potential only recalculates the energies, with no atom moved, and its figures aren't given here.", "In hindsight, the atoms don't move in step in the hop whose moves are 2.47 and 0.98 Å, though they're said to move together. At the top of its path, at least one of them has under a third of the fastest one's pace, for the length of its move."]}, "run_times": {"this_calculation": ["The learned potential PET-MAD, relaxations and nudged elastic bands for an interstitial's hops (49 atoms, at least 6 paths, minima and saddles relaxed again with 289 atoms): 42 min on 16 vCPUs (Intel Xeon).", "The learned potential PET-OMat, relaxations and nudged elastic bands for an interstitial's hops (49 atoms, at least 17 paths, minima and saddles relaxed again with 289 atoms): 59 min on 16 vCPUs (AMD EPYC).", "Together these used 27 vCPU-hours."]}}